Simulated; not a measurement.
{"formula": "AlH2P3O10", "space_group": "P2_1/c", "property": "refractive index and optical absorption", "method": {"name": "r²SCAN by independent particles, moved to HSE06's gap, without excitons, local fields, phonons or spin–orbit coupling", "program": "dft", "known_error": "In our tests on 54 crystals with direct gaps over 1.2 eV, it missed the refractive index measured below the gap by 3% on average, while Abbe numbers were about a quarter too high, and absorption near the edge was often only half the measured."}, "notes": ["The onsets share the error of HSE06's gap. In our tests on 19 crystals other than halides to which it gave over 6 eV, HSE06 missed the measured gap, mostly an edge of absorption, by 0.65 eV on average, and was usually too narrow.", "The remaining notes are on the crystal's structure and ground state.", "The gap in r²SCAN is typically 20 to 30% too narrow, by our tests."], "values": {"refractive_index_at_long_wavelengths": 1.55, "electronic_permittivity": 2.4, "refractive_index_at_589_nm": 1.56, "refractive_index_at_589_nm_by_polarisation": {"at 27° from a": 1.55, "along b": 1.56, "at 50° from c": 1.57}, "birefringence_at_long_wavelengths": 0.014, "birefringence_at_589_nm": 0.014, "abbe_number": 93, "onset_of_direct_absorption_at_1_per_μm_eV": 8.82, "onset_above_band_gap_eV": 0.82, "onset_of_direct_absorption_at_10_per_μm_eV": 9.82, "direct_absorption_at_589_nm_per_μm": 0, "efficiency_of_an_ideal_solar_cell_0.5_μm_thick_by_direct_absorption_percent": 0.0}, "structure": {"cell": {"a": 7.256, "b": 8.545, "c": 12.379, "beta": 113.17}, "sites": [["Al", "4e", 0.245, 0.0654, 0.2058], ["H", "4e", 0.2333, 0.1341, 0.4459], ["H", "4e", 0.2595, 0.6805, 0.8908], ["P", "4e", 0.1428, 0.1152, 0.7938], ["P", "4e", 0.2083, 0.6157, 0.4783], ["P", "4e", 0.3567, 0.1105, 0.6384], ["O", "4e", 0.0131, 0.1422, 0.0829], ["O", "4e", 0.0767, 0.5787, 0.7474], ["O", "4e", 0.1983, 0.2145, 0.3108], ["O", "4e", 0.2101, 0.0804, 0.5098], ["O", "4e", 0.2265, 0.0379, 0.7066], ["O", "4e", 0.2635, 0.0327, 0.9153], ["O", "4e", 0.2899, 0.5796, 0.6063], ["O", "4e", 0.3299, 0.7447, 0.9603], ["O", "4e", 0.394, 0.2197, 0.1703], ["O", "4e", 0.459, 0.5121, 0.8315]], "relaxed_in": "r²SCAN", "starting_structure": "a measured one from the Crystallography Open Database"}, "ground_state": {"method": "r²SCAN", "program": "dft", "energy_above_hull_meV_per_atom": 0, "magnetic_order": "none"}, "notes_on_the_results": {"notes": ["Every transition is moved up by 1.25 eV, which makes the least direct gap 8.00 eV, as in HSE06. That is also its band gap.", "The transition across r²SCAN's least direct gap, at Γ, is forbidden or nearly so: its Kane energy 2|p|²/m is under 0.01 eV. The first transition at that point whose mean Kane energy is 1 eV or more lies 1.32 eV higher.", "Direct absorption that is under 1 per μm, but can still matter in a thick piece, begins at the least direct gap of 8.00 eV.", "Some polarisation reaches 1 per μm at 8.62 eV, and at 9.01 eV all of them do, a spread of 0.38 eV. The first polarisation lies at 4° from c and the last at 7° from a, 70° apart.", "Up to 15 eV, the mean ε₂, smoothed by 0.1 eV, has a peak of 3.4 at 11.9 eV."]}, "run_times": {"this_property": ["HSE06 single point with band energies (64 atoms, 12 k-points, bands at 6 k-points): 41 s on 32 vCPUs (Intel Xeon).", "r²SCAN single point with independent-particle optics (64 atoms, 24 k-points, 12-point k-mesh for the optics, 345 bands, k·p interpolation between the k-points): 58 s on 16 vCPUs (AMD EPYC).", "r²SCAN single point with independent-particle optics (64 atoms, 24 k-points, 1 k-point for the optics, 126 empty bands): 31 s on 16 vCPUs (AMD EPYC).", "Together these used 46 vCPU-minutes."]}}